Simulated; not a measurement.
{"formula": "Tl3Nd2DyS6", "space_group": "C2/m", "property": "effective masses", "method": {"name": "r²SCAN+rVV10 without spin–orbit coupling or phonons, as the bare bands' conductivity masses, averaged over each edge's carriers at 300 K", "program": "Our DFT code and BoltzTraP2 26.3.1", "known_error": "We have no test with 4f electrons in the core, and in our tests against HSE06 with spin–orbit coupling, r²SCAN's mean masses were 8% off for the electrons of 12 semiconductors and 13% off for the holes of nine, which were mostly too light."}, "notes": ["A carrier's mass is the harmonic mean over directions.", "The distance to the next band is the least at one k-point, among the states within 0.1 eV of the edge.", "Real 4f levels, which are left out, can lie within the gap, and then take the place of a band edge.", "Coordinates of k are in the reciprocal axes of the conventional cell.", "The remaining notes are on the crystal's structure and ground state.", "Nd and Dy are calculated as trivalent, with their 4f electrons held in the core, so those moments and levels are left out. Their PAW files are pslibrary's, regenerated with an added f projector that was set by agreement with VASP.", "The gap in r²SCAN+rVV10 is typically 20 to 30% too narrow, by our tests.", "The ground state's values with spin–orbit coupling are our DFT code's without it, plus the changes that VASP finds in r²SCAN, since our DFT code can't add it with our PAW files that hold 4f electrons in the core."], "structure": {"cell": {"a": 7.089, "b": 12.275, "c": 7.803, "beta": 107.61}, "sites": [["Tl", "2a", 0, 0, 0], ["Tl", "4g", 0, 0.3322, 0], ["Nd", "4h", 0, 0.1666, 0.5], ["Dy", "2d", 0, 0.5, 0.5], ["S", "4i", 0.2449, 0, 0.7064], ["S", "8j", 0.2301, 0.3381, 0.704]], "relaxed_in": "r²SCAN+rVV10", "starting_structure": "a calculated one from the Alexandria database"}, "values": {"electron_mass_mₑ": 0.98, "electron_masses_by_direction_mₑ": {"along a": 0.65, "along b": 0.74, "normal to the ab plane": 6.2}, "electron_density_of_states_mass_mₑ": 3.6, "effective_density_of_conduction_states_at_300_K_per_cm3": 1.7e+20, "conduction_bottom_at": "zone-boundary point k = (0.5, 0.5, −0.5)", "distance_to_the_next_conduction_band_eV": 0.15, "hole_mass_mₑ": 0.36, "hole_masses_by_direction_mₑ": {"normal to the ab plane": 0.22, "along a": 0.53, "along b": 0.53}, "hole_density_of_states_mass_mₑ": 0.38, "effective_density_of_valence_states_at_300_K_per_cm3": 5.9e+18, "valence_top_at": "zone-boundary point k = (0, 0, 0.5)", "distance_to_the_next_valence_band_eV": 1.06}, "ground_state": {"method": "r²SCAN+rVV10", "program": "our DFT code", "energy_above_hull_meV_per_atom": 3, "magnetic_order_without_4f_moments": "none"}, "run_times": {"this_property": ["Our DFT code, r²SCAN+rVV10 single point with band energies, 6 runs (12 atoms, 30 k-points): from 11 s (bands at 55 k-points) to 42 s (bands at 256 k-points) on 16 vCPUs (Intel Xeon), summing to 2.4 min.", "BoltzTraP2, band interpolation and Boltzmann transport (12 atoms, 5 bands, 715 irreducible k-points): 24 s on 4 vCPUs (AMD EPYC).", "Together these used 39 vCPU-minutes."]}}